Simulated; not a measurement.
{"material": "P4₂/mnm TaO₂(100) on Imm2 Cu₂SnTe₃(101)", "family": "joints between two conductors", "design": {"substrate": "Cu2SnTe3", "film": "TaO2", "fit": 1}, "method": "One abrupt interface between two stoichiometric slabs in vacuum, at 0 K, with the film strained to the substrate. Indices are on the axes of each space group's standard setting. Each crystal was relaxed beforehand in r²SCAN+rVV10 in VASP. The learned potential PET-MAD ranked its faces and endings, and with D3 chose the arrangement, and but for magnetic metals and some other magnets set the film's thinning and inner displacements and each slab's far face, which DFT holds as they are. r²SCAN+rVV10 in our DFT code (PAW, 480 eV, dipole correction) relaxed up to 6 Å on each side of the interface, and the same atoms of each slab alone, for up to three pairs of endings. The values are those of the pair with the highest work of separation less the cost of its two cuts, which is the potential's less what the bare slabs gain in DFT.", "check_against_measurements": {"summary": "The works were compared with published values for 30 pairs. The 6 pairs of solid elements, whose values rest on estimated surface energies, were 0.27 J/m² off (root mean square), but the 24 of a metal on a carbide, nitride or boride, mostly measured as liquid drops and then raised by 28% (the median by which the solid metals' calculated surface energies exceed their liquids' measured surface tensions), were 1.3 J/m² too high on average, and their differences hardly beat predicting none (1.15 against 1.26 J/m²). The work functions of 41 faces, nearly all of elements, were 0.31 eV off, and 0.11 eV too low on average. Works between other compounds, and the distance, are unchecked. About a fifth of the library was added after this comparison: most of its magnets, ordered alloys and semimetals, every crystal of over 24 atoms, and those with Pr, Nd or a noble gas.", "properties": {"work of separation": {"bar": "missed, with an error in a change of 1.18 J/m², against a bar of 0.45 and 1.44 for predicting no change", "least_change_taken_as_resolved": "1.45 J/m²"}, "contact potential": {"bar": "missed, with an error in a change of 0.41 eV, against a bar of 0.30 and 0.82 for predicting no change", "least_change_taken_as_resolved": "0.45 eV"}}}, "warnings": ["Nothing tests how far the two crystals would react in time, or whether this interface could be grown. Other faces, endings or oxygen contents can give very different values."], "caution": "Some of these results are doubtful; see the notes after them.", "substrate": {"formula": "Cu2SnTe3", "space_group": "Imm2", "lattice_lengths_A": [4.349, 12.919, 6.039], "face": "(101)", "cells_in_the_ending": 1, "outer_planes_before_relaxing": "Cu₂Sn, Te₃ at 0.9 Å", "on_the_relaxed_bare_face": "each element's outermost atom lies at a depth of 0.0 Å for Sn, 1.3 Å for Cu and 1.3 Å for Te", "bare_work_function_eV": 4.44}, "film": {"formula": "TaO2", "space_group": "P4_2/mnm", "lattice_lengths_A": [4.948, 4.948, 2.853], "face": "(100)", "cells_in_the_ending": 1, "outer_planes_before_relaxing": "O, Ta at 1.1 Å, O at 2.1 Å, O at 2.5 Å", "on_the_relaxed_bare_face": "each element's outermost atom lies at a depth of 0.0 Å for O and 1.4 Å for Ta", "note": "The lattice lengths are the unstrained crystal's, and the bare levels the strained film's.", "bare_work_function_eV": 4.65}, "fit": "7 cells of TaO₂(100) on 2 of Cu₂SnTe₃(101), with [012] along [11-1], in 96.1 Å² and 153 atoms; the film is strained by −1.3% and −1.5% in the plane and +1.7% along its normal", "values": {"work_of_separation_J_per_m2": 0.44, "shortest_distance_across_A": 2.14, "contact_potential_eV": 0.21}, "standard_errors": {}, "definitions": {"work_of_separation_J_per_m2": "The energy to part the interface into two relaxed slabs, with the film still strained.", "shortest_distance_across_A": "The shortest distance between an atom of the substrate and one of the film.", "contact_potential_eV": "The film's work function less the substrate's, on the bare faces that join."}, "search": ["the learned potential PET-MAD, with D3's dispersion, relaxed 32 placings, and has a work of separation of 0.29 J/m² for this one", "Cu₂SnTe₃ ends, before relaxing and in one cell of its face, in Cu₂Sn, Te₃ at 0.9 Å", "TaO₂ ends, before relaxing and in one cell of its face, in O, Ta at 1.1 Å, O at 2.1 Å, O at 2.5 Å"], "other_endings": [], "bonding": "shortest distance across 2.14 Å (O–Sn, the film's atom first); contacts within 1.17 times their covalent radii and 0.7 Å of both atoms' shortest: O–Sn 1.0 per nm² at 2.14 Å, O–Cu 2.1 per nm² at 2.14–2.18 Å, Ta–Sn 1.0 per nm² at 3.06 Å", "structure": {"cell_A": [[3.721, 6.46, 0.0], [-11.163, 6.46, 0.0], [0.0, 0.0, 40.32]], "symbols": "Te Te Te Sn Cu Cu Te Te Te Sn Cu Cu Te Te Te Sn Cu Cu Te Te Te Sn Cu Cu Te Te Te Sn Cu Cu Te Te Te Sn Cu Cu Te Te Te Sn Cu Cu Te Te Te Sn Cu Cu O Ta O O Ta O O Ta O O Ta O O Ta O O Ta O O Ta O O Ta O O Ta O O Ta O O Ta O O Ta O O Ta O O Ta O O Ta O O Ta O O Ta O O Ta O O Ta O O Ta O O Ta O O Ta O O Ta O O Ta O O Ta O O Ta O O Ta O O Ta O O Ta O O Ta O O Ta O O Ta O O Ta O O Ta O O Ta O", "substrate_atoms": 48, "positions_from_the_learned_potential_A": [[-7.39, 8.75, 7.3], [0.05, 4.16, 7.29], [3.51, 6.46, 7.3], [-1.28, 6.46, 8.07], [2.45, 4.3, 8.21], [-4.99, 8.62, 8.21], [-1.17, 2.32, 10.78], [-8.62, 10.6, 10.78], [-1.43, 6.46, 10.97], [1.31, 6.46, 11.65], [-6.26, 10.72, 11.75], [1.18, 2.2, 11.75], [-9.8, 8.79, 14.29], [-2.36, 4.13, 14.29], [1.08, 6.43, 14.55], [-3.59, 6.46, 15.2], [-0.01, 4.2, 15.41], [-7.45, 8.67, 15.24], [-7.26, 8.56, 17.76], [0.06, 3.89, 18.0], [-3.87, 6.48, 18.06], [-8.38, 6.39, 19.13], [-8.62, 10.61, 18.12], [-1.36, 1.79, 18.78], [-3.67, 2.29, 7.3], [-3.67, 10.62, 7.29], [-3.94, 6.46, 7.3], [-8.72, 6.46, 8.07], [-4.99, 4.3, 8.21], [-1.27, 2.16, 8.21], [-4.89, 8.78, 10.78], [-4.89, 4.14, 10.78], [-8.87, 6.46, 10.97], [-6.13, 6.46, 11.65], [-2.54, 4.26, 11.75], [-2.54, 8.66, 11.75], [-2.36, 8.79, 14.29], [-6.08, 10.59, 14.29], [-6.33, 6.51, 14.46], [-11.02, 6.46, 15.16], [-7.42, 4.32, 15.11], [-3.71, 2.21, 15.32], [-3.64, 2.33, 17.9], [-7.39, 4.29, 17.62], [-7.36, 12.79, 17.98], [-1.06, 6.36, 18.57], [-5.11, 4.28, 18.64], [-4.88, 8.78, 18.62], [2.38, 6.32, 33.03], [0.9, 6.28, 31.77], [-7.77, 9.83, 31.11], [1.32, 5.07, 30.38], [-8.12, 10.85, 29.37], [-9.06, 9.27, 28.42], [2.62, 5.62, 27.91], [0.92, 6.22, 26.87], [-7.69, 9.62, 25.88], [1.36, 5.05, 25.34], [-8.14, 10.77, 24.35], [-9.01, 9.12, 23.36], [2.7, 5.34, 22.6], [0.93, 6.13, 21.96], [-7.49, 9.23, 20.97], [-0.28, 5.39, 33.03], [-1.76, 5.36, 31.77], [0.74, 2.45, 31.11], [-1.34, 4.15, 30.38], [0.38, 3.47, 29.37], [-0.55, 1.89, 28.42], [-0.03, 4.7, 27.91], [-1.74, 5.3, 26.87], [0.8, 2.24, 25.89], [-1.29, 4.07, 25.27], [0.53, 3.47, 24.38], [-0.56, 1.87, 23.53], [0.05, 4.4, 22.61], [-1.69, 5.29, 22.13], [0.85, 1.78, 20.92], [-9.85, 7.24, 33.03], [-0.17, 0.75, 31.77], [-5.11, 10.75, 31.11], [-7.18, 12.45, 30.38], [-9.18, 5.32, 29.37], [-6.4, 10.2, 28.42], [-9.6, 6.54, 27.91], [-0.14, 0.68, 26.87], [-5.03, 10.54, 25.85], [-7.14, 12.37, 25.29], [-9.11, 5.33, 24.36], [-6.34, 10.19, 23.4], [-9.62, 6.41, 22.67], [-0.29, 0.67, 22.1], [-4.69, 9.54, 20.56], [-4.53, 9.09, 33.03], [-6.01, 9.05, 31.77], [-3.51, 6.14, 31.11], [-5.59, 7.84, 30.38], [-3.87, 7.16, 29.37], [-4.81, 5.58, 28.42], [-4.29, 8.39, 27.91], [-5.99, 8.99, 26.87], [-3.43, 5.93, 25.9], [-5.62, 7.79, 25.34], [-3.99, 7.09, 24.42], [-4.78, 5.49, 23.4], [-4.16, 8.14, 22.71], [-5.86, 8.97, 22.0], [-3.16, 5.3, 20.87], [-7.19, 8.16, 33.03], [-8.67, 8.13, 31.77], [-6.17, 5.21, 31.11], [-8.25, 6.92, 30.38], [-6.53, 6.24, 29.37], [-7.46, 4.66, 28.42], [-6.94, 7.46, 27.91], [-8.65, 8.07, 26.87], [-6.11, 4.99, 25.85], [-8.24, 6.88, 25.32], [-6.54, 6.2, 24.33], [-7.46, 4.63, 23.27], [-6.88, 7.32, 22.63], [-8.67, 8.02, 21.82], [-5.73, 4.23, 20.65], [-5.6, 3.55, 33.03], [-3.36, 9.98, 31.77], [-0.86, 7.06, 31.11], [-2.93, 8.76, 30.38], [-1.21, 8.08, 29.37], [-2.15, 6.51, 28.42], [-1.63, 9.31, 27.91], [-3.33, 9.91, 26.87], [-0.79, 6.85, 25.9], [-2.92, 8.65, 25.29], [-1.11, 8.08, 24.39], [-2.18, 6.47, 23.52], [-1.55, 9.0, 22.64], [-3.26, 9.79, 21.94], [-0.66, 6.24, 20.69], [-2.94, 4.47, 33.03], [-4.42, 4.44, 31.77], [-1.92, 1.52, 31.11], [-3.99, 3.23, 30.38], [-2.27, 2.55, 29.37], [0.51, 7.43, 28.42], [-2.69, 3.77, 27.91], [-4.39, 4.38, 26.87], [-1.85, 1.33, 25.91], [-4.01, 3.21, 25.36], [-2.36, 2.48, 24.41], [0.55, 7.3, 23.4], [-2.55, 3.53, 22.67], [-4.34, 4.26, 22.03], [2.06, 7.21, 20.71]], "relaxed_positions_A": [[-7.39, 8.75, 7.3], [0.05, 4.16, 7.29], [3.51, 6.46, 7.3], [-1.28, 6.46, 8.07], [2.45, 4.3, 8.21], [-4.99, 8.62, 8.21], [-1.17, 2.32, 10.78], [-8.62, 10.6, 10.78], [-1.43, 6.46, 10.97], [1.31, 6.46, 11.65], [-6.26, 10.72, 11.75], [1.18, 2.2, 11.75], [-9.8, 8.79, 14.29], [-2.36, 4.13, 14.29], [1.06, 6.43, 14.56], [-3.62, 6.47, 15.19], [-0.01, 4.2, 15.38], [-7.43, 8.65, 15.21], [-7.32, 8.63, 17.73], [0.01, 3.95, 17.98], [-3.95, 6.56, 18.08], [-8.48, 6.42, 19.05], [-8.7, 10.66, 18.16], [-1.31, 1.9, 18.84], [-3.67, 2.29, 7.3], [-3.67, 10.62, 7.29], [-3.94, 6.46, 7.3], [-8.72, 6.46, 8.07], [-4.99, 4.3, 8.21], [-1.27, 2.16, 8.21], [-4.89, 8.78, 10.78], [-4.89, 4.14, 10.78], [-8.87, 6.46, 10.97], [-6.13, 6.46, 11.65], [-2.54, 4.26, 11.75], [-2.54, 8.66, 11.75], [-2.36, 8.79, 14.29], [-6.08, 10.59, 14.29], [-6.36, 6.48, 14.46], [-11.03, 6.45, 15.14], [-7.43, 4.28, 15.15], [-3.72, 2.22, 15.32], [-3.63, 2.33, 17.93], [-7.43, 4.24, 17.68], [-7.45, 12.83, 17.96], [-1.15, 6.39, 18.63], [-5.07, 4.32, 18.46], [-4.99, 8.8, 18.7], [2.39, 6.26, 32.98], [0.91, 6.23, 31.73], [-7.76, 9.77, 31.06], [1.33, 5.01, 30.33], [-8.11, 10.79, 29.33], [-9.05, 9.22, 28.37], [2.64, 5.56, 27.86], [0.93, 6.16, 26.83], [-7.68, 9.53, 25.83], [1.4, 5.01, 25.26], [-8.06, 10.71, 24.28], [-9.02, 9.1, 23.27], [2.72, 5.27, 22.51], [1.02, 6.14, 21.89], [-7.37, 9.04, 20.99], [-0.27, 5.34, 32.98], [-1.75, 5.3, 31.73], [0.75, 2.39, 31.06], [-1.32, 4.09, 30.33], [0.4, 3.41, 29.33], [-0.54, 1.83, 28.37], [-0.02, 4.64, 27.86], [-1.72, 5.24, 26.83], [0.84, 2.18, 25.83], [-1.24, 4.02, 25.23], [0.57, 3.45, 24.34], [-0.52, 1.86, 23.5], [0.07, 4.43, 22.63], [-1.7, 5.26, 22.08], [0.77, 1.85, 20.83], [-9.84, 7.18, 32.98], [-0.15, 0.69, 31.73], [-5.1, 10.69, 31.06], [-7.17, 12.4, 30.33], [-9.17, 5.26, 29.33], [-6.39, 10.14, 28.37], [-9.59, 6.48, 27.86], [-0.13, 0.63, 26.83], [-5.02, 10.46, 25.79], [-7.17, 12.34, 25.3], [-9.29, 5.23, 24.31], [-6.29, 9.96, 23.36], [-9.62, 6.35, 22.62], [-0.29, 0.66, 22.08], [-4.72, 9.46, 20.76], [-4.52, 9.03, 32.98], [-6.0, 8.99, 31.73], [-3.5, 6.08, 31.06], [-5.58, 7.78, 30.33], [-3.86, 7.1, 29.33], [-4.8, 5.52, 28.37], [-4.27, 8.33, 27.86], [-5.98, 8.93, 26.83], [-3.42, 5.85, 25.82], [-5.61, 7.68, 25.44], [-4.0, 7.04, 24.34], [-4.74, 5.46, 23.19], [-3.95, 8.28, 22.77], [-5.87, 8.57, 22.2], [-2.92, 5.05, 20.54], [-7.18, 8.1, 32.98], [-8.66, 8.07, 31.73], [-6.16, 5.16, 31.06], [-8.23, 6.86, 30.33], [-6.51, 6.18, 29.33], [-7.45, 4.6, 28.37], [-6.93, 7.4, 27.86], [-8.64, 8.01, 26.83], [-6.09, 4.9, 25.77], [-8.25, 6.74, 25.24], [-6.42, 6.19, 24.26], [-7.53, 4.6, 23.27], [-7.1, 7.07, 22.54], [-8.75, 7.97, 21.67], [-5.81, 4.46, 20.77], [-5.59, 3.49, 32.98], [-3.34, 9.92, 31.73], [-0.85, 7.0, 31.06], [-2.92, 8.7, 30.33], [-1.2, 8.03, 29.33], [-2.14, 6.45, 28.37], [-1.62, 9.25, 27.86], [-3.32, 9.85, 26.83], [-0.78, 6.81, 25.82], [-2.9, 8.59, 25.29], [-1.12, 8.05, 24.36], [-2.16, 6.5, 23.41], [-1.53, 9.15, 22.6], [-3.26, 9.92, 21.89], [-0.64, 6.29, 20.7], [-2.93, 4.41, 32.98], [-4.41, 4.38, 31.73], [-1.91, 1.46, 31.06], [-3.98, 3.17, 30.33], [-2.26, 2.49, 29.33], [0.52, 7.37, 28.37], [-2.68, 3.71, 27.86], [-4.38, 4.32, 26.83], [-1.83, 1.27, 25.86], [-3.98, 3.19, 25.28], [-2.34, 2.42, 24.39], [0.52, 7.29, 23.32], [-2.48, 3.45, 22.65], [-4.11, 4.26, 21.83], [2.07, 7.22, 20.62]], "largest_force_eV_per_A": 0.037}, "notes_on_the_results": {"warnings": ["Cu₂SnTe₃ has few states at its Fermi level, which its faces, strain or doping can therefore move, and it's calculated without spin–orbit coupling."]}, "run_times": ["structure search with the learned potential PET-MAD and D3 (153 atoms): 518 s on 16 vCPUs (AMD EPYC).", "r²SCAN+rVV10 relaxation of a slab in our DFT code, 4 runs (48 to 153 atoms): 56 to 1,663 s each on 16 vCPUs (AMD EPYC, Intel Xeon).", "r²SCAN+rVV10 single point of a slab in our DFT code (153 atoms): 561 s on 60 vCPUs (AMD EPYC).", "r²SCAN+rVV10 single point of a slab in our DFT code, 2 runs (48 to 105 atoms): 166 to 293 s each on 16 vCPUs (AMD EPYC)."]}